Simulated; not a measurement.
{"series": "Sb in place of the Si on the dangling bonds in a stack of Si₄O₅N₂ on Si(001)", "what_changes": "the site", "about": "These values are gathered from the members' own records, and the series may have further members that aren't given here. A pair of members is compared in the methods that have both. The methods disagree on it if two put it in opposite orders, each by more than any stated margin, and it's otherwise too close to tell if one is within that margin. Signs are counted likewise. A percentage is null where the mean size is within the margin. Agreement between methods doesn't show that they're right.", "quantities": [{"quantity": "the energy that passivation takes up, in eV, with atoms exchanged with their elements and the Fermi level at mid-gap in Si", "methods_and_checks": ["Plane-wave PAW DFT, with waves that fade out about a cutoff of 510 eV and end at 561, the one k-point (¼, ¼, ¼) and 0.01 eV of Gaussian smearing. The meta-GGA r²SCAN and the screened hybrid HSE06 each relaxed all the atoms, at a fixed lattice. The learned potential PET-MAD proposed the forms. Each defect is in its lowest held charge, and a group such as OH is whole unless a note says otherwise. A layer's band edges are calculated apart, in the same functional on a k-mesh, and lined up by the potential at its inner atoms. They are the bulk material's, and lack a thin layer's confinement, though a monolayer's are those of the lone sheet. A crystal's have r²SCAN's shift from spin–orbit coupling, which nothing else has, and a glass's lie in the tails of its bands. Against 10 measured activation energies of H₂'s reaction with dangling bonds and of the H's loss, with zero-point terms, HSE06 was 0.35 eV off on average (16% of their size). That missed our marks, but beat predicting no change between like cases. The others' mean misses were: HISS 0.36 eV (17%), r²SCAN 0.39 eV (18%). At the Si and Ge of a channel, its barriers counted from H₂ in the gas were on average 0.33 eV too low (21%), and its energies to free an H atom 0.48 eV too high (18%). Some of the measured barriers count from H₂ dissolved in the oxide, which could move that first error by 0.1 eV (6%) either way. Those are all in Si, SiGe, SiC or SiO₂, and no other material's, passivant's or step's energy was checked. r²SCAN's anharmonic X–H stretches were on average 2.6% from 12 measured ones, some of them on free surfaces. That failed our check, as it did no better between like cases than predicting no change. Against 10 measured levels of dangling bonds at Si and SiC under SiO₂, HSE06 was 0.58 eV off on average (28% of the gap). That failed our check, as it did no better between like cases than predicting no change. On Si its +1/0 levels were on average 0.31 eV too low (28%), and its 0/−1 levels 0.13 eV too high (12%). On SiC those of a C adatom over a second-layer C, which may not be the measured centre, were 2.01 eV too high (62%). Against 46 measured levels of main-group defects in bulk crystals, placed in the middle of such stacks' channels, HSE06 gave a value for 43, and was 0.13 eV off on average (7% of the gap). That missed our marks, but beat predicting no change between like cases. Against 24 measured levels of transition metals placed likewise, HSE06 was 0.18 eV off on average (13% of the gap). That passed our check. Against 9 measured levels in insulators, which are less surely assigned, HSE06 gave a value for 7, and was 0.54 eV off on average (8% of the insulator's calculated gap), mostly too low. That missed our marks, but beat predicting no change between like cases. Against 36 measured valence offsets at insulators, HSE06 was 0.73 eV off on average (36% of their size), mostly too low. That missed our marks, but beat predicting no change between like cases. HSE06's isotropic hyperfine couplings were a median of 22% from 9 measured ones. That missed our marks, but beat predicting no change between like cases."], "members": [{"member": "a dangling bond on Si, backed by three Si (a centre of the Pb family), at H119, 0.9 Å into the Si from interface 1, Si(001) under Si₄O₅N₂", "HSE06": -0.39, "HISS": -0.43, "r²SCAN": -0.3}, {"member": "a dangling bond on Si, backed by three Si (a model of the Pb1 centre), at H122, 1.1 Å into the Si from interface 2, Si(001) under Si₄O₅N₂", "note": "With the passivant: In HSE06's charge +2 every held start rebonded, so that the defect left the site at which it was made, or spread into the glass. A level to a charge that stayed includes that rearrangement, which needn't be undone when the carrier returns.", "HSE06": -0.69, "HISS": -0.76, "r²SCAN": -0.65}, {"member": "a dangling bond on Si, backed by two N and one O, at H148, 4.1 Å into the amorphous Si₄O₅N₂ from interface 1, Si(001) under Si₄O₅N₂", "note": "With the passivant: In HSE06 these atoms have left their sites in the clean stack, by up to 1.6 Å: in charge −1, Sb237. The energies and levels of such a charge include that rearrangement.", "HSE06": 2.48, "HISS": 2.66, "r²SCAN": 2.52}, {"member": "a dangling bond on Si, backed by two N and one O, at H150, 1.9 Å into the amorphous Si₄O₅N₂ from interface 1, Si(001) under Si₄O₅N₂", "note": "At mid-gap HSE06 has the charge +1 when bare, and 0 with the passivant.", "HSE06": 1.74, "HISS": 1.9, "r²SCAN": 1.48}], "agreement": {"margin": 0.05, "all methods": {"on_each_member's_sign": {"agree": 4, "disagree": 0}, "on_each_pair's_order": {"agree": 6, "disagree": 0}}, "HISS against HSE06": {"on_each_member's_sign": {"agree": 4, "disagree": 0}, "on_each_pair's_order": {"agree": 6, "disagree": 0}, "mean_difference": 0.0575, "mean_absolute_difference_as_percent_of_the_mean_size": 8.5, "mean_absolute_difference_in_changes_between_members_as_percent_of_their_mean_size": 8.2}, "r²SCAN against HSE06": {"on_each_member's_sign": {"agree": 4, "disagree": 0}, "on_each_pair's_order": {"agree": 6, "disagree": 0}, "mean_difference": -0.0225, "mean_absolute_difference_as_percent_of_the_mean_size": 8.1, "mean_absolute_difference_in_changes_between_members_as_percent_of_their_mean_size": 9.0}}}]}